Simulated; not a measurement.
{"formula": "Ca3N2", "space_group": "R-3c", "property": "point defect", "of": {"defect": "Li on Ca's site"}, "method": {"name": "HSE06 supercell at one k-point, with the atoms held where r²SCAN left them after a search in PBEsol, and corrected for its size", "program": "VASP 6.6.1, with our DFT code for the band gap and the permittivities, and pydefect 0.10.1 for the correction"}, "notes": ["Charges from +3 to −1 were calculated, in a supercell of 60 atoms whose images lie 10.9 Å apart. There, at one mean-value k-point, away from Γ, VASP relaxed 16 defect structures with PBEsol, and then, with r²SCAN, the best at each charge that the defect held. A relaxation stops, often at its first step in the second functional, once it is predicted to gain under 4 meV more in the first or 8 meV in the second, and that gain is counted. One that runs out of steps may have up to 50 meV left. The size correction (after Kumagai and Oba) uses a static permittivity of 13 to 20 by axis.", "Only the nearest neighbours are listed, so longer bonds may be left out.", "The remaining notes are on the crystal's structure and ground state.", "A real form can lie above another if it is made at high pressure or temperature. DFT can also misrank two forms, as r²SCAN puts rutile above anatase, and hcp Co above bcc.", "The gap in r²SCAN is typically 20 to 30% too narrow, by our tests."], "caution": "Some of these results are doubtful; see the notes after them.", "values": {"host_band_gap_eV": 1.72, "stable_charges": null, "transition_levels": [{"charges": "+2/-1", "above_valence_band_eV": null, "below_conduction_band_eV": null}]}, "structure": {"cell": {"a": 6.162, "c": 16.507}, "sites": [["Ca", "18e", 0.2991, 0, 0.25], ["N", "12c", 0, 0, 0.1461]], "relaxed_in": "r²SCAN", "starting_structure": "a calculated one from the Materials Project"}, "ground_state": {"method": "r²SCAN", "program": "our DFT code", "energy_above_hull_meV_per_atom": 17, "magnetic_order": "none"}, "notes_on_the_results": {"notes": ["VASP then ran HSE06 on five of the defect's structures and on the perfect cell, with the atoms held. Those are the states that were stable in r²SCAN or might become so, and the hybrid hasn't tested any other charge. The valence-band top is the perfect cell's highest level, moved by r²SCAN's step from its k-point to the true top, and the gap of 1.7 eV is HSE06's by our DFT code.", "The study in r²SCAN has these doubts. The closed shell at a charge of +1 came out unstable beside a stable open one, from whose structure it wasn't started. So a lower form or spin of it may have been missed, and its energy and levels aren't settled. That charge may be the lowest in mid-gap, so the energy there isn't settled. The hybrid ran only on its structures, so a level beside a charge of +1 isn't settled here either.", "As the Fermi level rises through the gap, the defect's charge seems to go from +2 to −1. (+2/−1) isn't settled, and came out 0.71 eV above the valence-band top and 1.01 eV below the conduction-band bottom. It takes more than one electron at once (negative U), and there the charge +1 lies 0.22 eV higher and 0 lies 0.11 eV higher.", "Counting from the valence-band top, the study from r²SCAN's energies, in the same gap, has (+2/−1) at 0.65 eV. Not all of that study's levels are settled.", "At a charge of −1, it has 4 N at 2.35 to 2.72 Å, where Ca had 4 N at 2.40 to 2.52 Å. At a charge of +2, with one unpaired electron and 86% of the atoms' spin on two N, it has 4 N at 2.02 to 2.34 Å, where Ca had 4 N at 2.40 to 2.52 Å, and lies 0.6 Å off the site, and 2 N atoms have moved 1.3 to 1.4 Å towards the defect's site, and two N have formed a bond of 1.35 Å.", "At a charge of +2, HSE06 leaves a force of 0.9 eV/Å, net of any in the perfect cell, on an atom, so that state might gain up to some tenths of an eV by relaxing.", "The remaining notes are on the crystal's structure and ground state.", "The crystal lies 17 meV per atom above another structure of this formula, one from the Materials Project in space group Ia-3."], "on_the_method": {"known_error": "Only two deep acceptors' levels were checked, which were 0.06 and 0.13 eV deeper than measured."}}, "run_times": {"this_property": ["Our DFT code, r²SCAN single point (10 atoms, 4×4×4 k-mesh): 5 s on 4 vCPUs (Intel Xeon 6975P-C).", "Our DFT code, HSE06 single point with band energies (10 atoms, 108 k-points, bands at 1 k-point): 48 s on 16 vCPUs (Intel Xeon).", "Our DFT code, r²SCAN single point with band energies (10 atoms, 100 k-points, bands at 4 k-points): 6 s on 4 vCPUs (Intel Xeon).", "Our DFT code, r²SCAN DFPT Γ-point phonons, permittivity and Born charges with their ground state (10 atoms, 5×5×5 k-mesh, further k-points of its own for the field's response): 27 s on 16 vCPUs (AMD EPYC).", "pydefect, finite-size charge corrections, 26 runs: 2 to 3 s each on 4 vCPUs, summing to 62 s.", "Its runs, timed or not, include those on the perfect crystal, and the semilocal search for the defect's structures."]}}